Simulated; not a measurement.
{"formula": "CsNO2", "space_group": "P3_121", "property": "point defect", "of": {"defect": "Ba on Cs's site"}, "method": {"name": "HSE06 supercell at one k-point, with the atoms held where r²SCAN left them after a search in PBEsol, and corrected for its size", "program": "VASP 6.6.1, with our DFT code for the band gap and the permittivities, and pydefect 0.10.1 for the correction"}, "notes": ["Charges from +1 to −1 were calculated, in a supercell of 48 atoms whose images lie 9.9 Å apart. There, at one mean-value k-point, away from Γ, VASP relaxed twelve defect structures with PBEsol, and then, with r²SCAN, the best at each charge that the defect held. A relaxation stops, often at its first step in the second functional, once it is predicted to gain under 4 meV more in the first or 8 meV in the second, and that gain is counted. One that runs out of steps may have up to 50 meV left. The size correction (after Kumagai and Oba) uses a static permittivity of 6.1 to 6.8 by axis.", "Only the nearest neighbours are listed, so longer bonds may be left out.", "The remaining notes are on the crystal's structure and ground state.", "The gap in r²SCAN is typically 20 to 30% too narrow, by our tests."], "caution": "Some of these results are doubtful; see the notes after them.", "values": {"host_band_gap_eV": 4.29, "stable_charges": [1, 0], "further_charges_may_be_stable": true, "transition_levels": [{"charges": "+1/0", "above_valence_band_eV": 3.47, "below_conduction_band_eV": 0.83}]}, "structure": {"cell": {"a": 5.934, "c": 7.889}, "sites": [["Cs", "3a", 0.303, 0, "1/3"], ["N", "3b", 0.3166, 0, "5/6"], ["O", "6c", 0.1087, 0.4847, 0.0524]], "relaxed_in": "r²SCAN", "starting_structure": "a calculated one from the Materials Project"}, "ground_state": {"method": "r²SCAN", "program": "our DFT code", "energy_above_hull_meV_per_atom": 0, "magnetic_order": "none"}, "notes_on_the_results": {"notes": ["VASP then ran HSE06 on two of the defect's structures and on the perfect cell, with the atoms held. Those are the states that were stable in r²SCAN or might become so, and the hybrid hasn't tested any other charge. The valence-band top is the perfect cell's highest level, moved by r²SCAN's step from its k-point to the true top, and the gap of 4.3 eV is HSE06's by our DFT code.", "As the Fermi level rises through the gap, the defect's charge goes from +1 to 0. (+1/0) lies 3.47 eV above the valence-band top and 0.83 eV below the conduction-band bottom. No negative state was found to be stable in the gap (but no starting structure put a second electron into the first one's distortion).", "Counting from the valence-band top, the study from r²SCAN's energies, in the same gap, has (+1/0) at 2.18 eV. That study's energy at a charge of 0 isn't plain r²SCAN's, whose self-interaction tends to spread a carrier. The trapped electron's energy is taken from its orbital, as calculated in the same structure without that carrier.", "At a charge of +1, it has 8 O at 2.78 to 3.27 Å and 4 N at 3.17 to 3.59 Å, where Cs had 8 O at 3.09 to 3.47 Å and 4 N at 3.45 to 3.76 Å. At a charge of 0, with one unpaired electron and 57% of the atoms' spin on one N, it has 8 O at 2.72 to 3.41 Å and 4 N at 2.75 to 3.88 Å, where Cs had 8 O at 3.09 to 3.47 Å and 4 N at 3.45 to 3.76 Å (of which 1 O is now 3.85 Å away), and lies 0.3 Å off the site, and one O atom has moved 1.1 Å towards the defect's site.", "At a charge of 0, HSE06 leaves a force of 0.8 eV/Å, net of any in the perfect cell, on an atom, so that state might gain up to some tenths of an eV by relaxing. With self-interaction taken out, the study in r²SCAN traps an electron 2.11 eV from the conduction-band bottom, at a charge of 0. Methods can differ by half an eV or more on such a carrier, even on one structure.", "At a charge of −1 the extra electrons spread widely from each of the search's usual starting structures that settled in PBEsol, whose conduction band lies too low. So four distorted starting structures were relaxed again at a k-point where that band lies 0.05 eV higher. None gave a settled structure with those electrons localised in the gap. A DX centre isn't ruled out.", "HSE06 often makes so wide a gap too narrow, by a few tenths of an eV or, in the widest, by over 2 eV, so levels may lie further from one edge or both than is given, and one just inside the true gap may be missed."], "on_the_method": {"known_error": "Twenty donors' levels were 0.13 eV from measured ones on average, but the eight deeper than 0.1 eV were 0.3 off and the worst 1.2."}}, "run_times": {"this_property": ["Our DFT code, r²SCAN single point (12 atoms, 36 k-points): 9 s on 4 vCPUs (Intel Xeon).", "Our DFT code, HSE06 single point with band energies (12 atoms, 36 k-points, bands at 3 k-points): 27 s on 16 vCPUs (AMD EPYC).", "Our DFT code, r²SCAN single point with band energies (12 atoms, 100 k-points, bands at 4 k-points): 20 s on 4 vCPUs (Intel Xeon).", "Our DFT code, r²SCAN DFPT Γ-point phonons, permittivity and Born charges with their ground state (12 atoms, 100 k-points, further k-points of its own for the field's response): 17 s on 16 vCPUs (AMD EPYC).", "pydefect, finite-size charge corrections, 20 runs: 1 to 3 s each on 4 vCPUs, summing to 49 s.", "Its runs, timed or not, include those on the perfect crystal, and the semilocal search for the defect's structures."]}}